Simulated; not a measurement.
{"formula": "ZrFe2CP", "space_group": "Cmcm", "property": "magnetic moments under pressure", "method": {"name": "r²SCAN, from cells of slightly less and more volume with the shape and atoms relaxed, at 0 K", "program": "dft", "known_error": "In our tests of r²SCAN on three strongly magnetic metals, the net moment's fall with pressure was within 12% of the measured one in two of them, but three times too small in YFe₂, and in 29 crystals whose d ln m/d ln V was 1 or more, another meta-GGA found no magnetic order in half, and typically differed by a factor of two in the rest."}, "notes": ["The remaining notes are on the crystal's structure and ground state.", "r²SCAN puts the magnetic metals Cr, Fe and Co too low in energy beside many of their compounds, so one that has been made can seem unstable, most of all where that element is among its competing phases.", "r²SCAN can give a metal moments that are too large, or that the real one lacks, and can choose the wrong order."], "structure": {"cell": {"a": 3.389, "b": 10.732, "c": 6.657}, "sites": [["Zr", "4c", 0, 0.4671, 0.25], ["Fe", "8f", 0, 0.1676, 0.0522], ["C", "4a", 0, 0, 0], ["P", "4c", 0, 0.7375, 0.25]], "relaxed_in": "r²SCAN", "starting_structure": "a calculated one, made by putting other elements into a structure from the Materials Project or the Crystallography Open Database and relaxing it with the learned potential PET-OMat"}, "values": {"log_moment_slope_with_log_volume": 2.82, "hydrostatic_bulk_modulus_GPa": 166}, "ground_state": {"method": "r²SCAN", "program": "dft", "energy_above_hull_meV_per_atom": 53, "magnetic_order": "antiferromagnetic"}, "notes_on_the_results": {"notes": ["With 2% less and more volume (steps of 0.02 in ln V), and the shape and atoms relaxed, in the same magnetic order, the pressure changes by +3.48 and −3.15 GPa, which is a bulk modulus of 166 GPa. Each 1% of volume changes a by 0.17%, b by 0.51% and c by 0.32%.", "The integral of the spin density's size, which is 0.86 μB per atom, changes by −5.84% when squeezed and by +5.45% when stretched, so d ln m/d ln V is 2.82."]}, "run_times": {"this_property": ["r²SCAN relaxation in a fixed cell, 8 runs (20 atoms, 384 k-points, spin-polarised): from 29 s (2 steps) to 87 s (4 steps) on 16 vCPUs (AMD EPYC), summing to 9.0 min."]}}